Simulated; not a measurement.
{"formula": "LiTaO3", "space_group": "R3c", "property": "a dopant's or impurity's charge states, levels and formation energy", "of": {"defect": "interstitial Mg"}, "series": ["Guests between the atoms in LiTaO3 (R3c)", "Mg between the atoms in different crystals"], "results": {"r²SCAN": {"method": {"name": "r²SCAN supercell at one k-point, searched from several starting structures in PBEsol, corrected for its size, and set against HSE06's band edges, with the energies of the states that are stable or nearly so from a larger supercell of 190 atoms", "program": "VASP 6.6.1 for the supercells and the alignment of the band edges, and our DFT code for the host's permittivities, gap in HSE06 and competing phases, with our own scripts for the search, the relaxations and the size correction", "known_error": "As it's run here, against 10 measured levels of interstitials (all in Si or Ge), this method was 0.08 eV off on average, or 7% of the gap (18% at worst), where guessing mid-gap is 27% off. Any that it didn't find in the gap (2) count as at its edge. That passed our mark. The tests of the method as it's run here weren't blind: the calculation, and our rules for which values count, were refined after results on those cases had been seen, though nothing was fitted to them. Formation energies were checked only for 8 interstitial 3d metals in Si, and were 0.43 eV (16%) from measured ones on average, and mostly too low.", "formation_energies": "They are VASP's, all raised by 0.04 eV, which is our DFT code's difference from it on single points at a charge of +2, each with its own elements. That is because VASP's PAW files here are lighter."}, "values": {"host_band_gap_in_HSE06_eV": 5.44, "stable_charges": [2, 1, 0], "further_charges_may_be_stable": true, "transition_levels": [{"charges": "+2/+1", "rests_on": "the carrier's orbital in the distorted cell without it, which avoids self-interaction", "above_valence_band_eV": 5.0, "below_conduction_band_eV": 0.43}, {"charges": "+1/0", "above_valence_band_eV": null, "below_conduction_band_eV": null}], "formation_energy_with_fermi_level_at_valence_band_top_eV": {"+2": -7.7, "+1": -2.7, "0": null}, "formation_energy_with_fermi_level_in_mid_gap_eV": -2.27, "growth_for_these_energies": {"favours_the_defect": "most", "chemical_potentials_from_elements_at_0_K_eV": {"Mg": -1.58}, "in_equilibrium_with": ["solid LiTaO₂ (structure by analogy)", "solid Li₃TaO₄ from the Materials Project", "solid Mg₄Ta₂O₉ from the Materials Project"]}, "unpaired_electrons": {"+2": 0, "+1": 1}}, "bader_charges": {"method": "Bader's partition of r²SCAN's density in our DFT code, on VASP's structures and spins, in units of e. They are usually much smaller than formal charges.", "by_the_cell's_charge": {"+2": {"guest": 1.76, "nearest_neighbours": [{"element": "O", "count": 6, "mean_charge": -1.38, "in_the_perfect_crystal": -1.32}]}}}, "second_code": {"method": "Our DFT code repeated the stable states in r²SCAN as single points on VASP's structures and spins, with its own PAW files and its own energies of the elements. It then searched each for a lower electronic state, with the spin free and the atoms held. The structures, the band edges, any change in a larger supercell and any hydrogen-like estimate are taken from the first calculation, so those aren't checked. For a localised carrier only the closed shell at its structure was repeated, since its energy is taken from that.", "levels_above_valence_band": {"(+2/+1)": {"VASP_eV": 5.0, "dft_eV": 5.02, "difference_as_percent_of_the_gap": 0.4}}, "formation_energy_from_the_elements_in_mid_gap": {"VASP_eV": -3.89, "dft_eV": -3.85, "difference_as_percent": 1.0}, "search_by_charge": {"+2": "It found no state more than 0.05 eV lower."}}}, "HSE06": {"method": {"name": "HSE06 supercell at one k-point, with the atoms relaxed from where r²SCAN left them after a search in PBEsol, and corrected for its size, with r²SCAN's changes of energy in a larger supercell of 190 atoms", "program": "Our DFT code, after the semilocal runs in VASP 6.6.1, with our own scripts for the search, the relaxations and the size correction", "known_error": "As it's run here, against 9 measured levels of interstitials (all in Si or Ge), this method was 0.13 eV off on average, or 12% of the gap (28% at worst), where guessing mid-gap is 26% off. Any that it didn't find in the gap (2) count as at its edge. That missed our pass mark, since it lacked over a fifth of the levels. It gave no value for 1 more. The tests of the method as it's run here weren't blind: the calculation, and our rules for which values count, were refined after results on those cases had been seen, though nothing was fitted to them."}, "values": {"host_band_gap_eV": 5.43, "stable_charges": null, "transition_levels": [{"charges": "+2/+1", "above_valence_band_eV": null, "below_conduction_band_eV": null}, {"charges": "+1/0", "above_valence_band_eV": null, "below_conduction_band_eV": null}]}}, "DD-RSH-CAM": {"method": {"name": "DD-RSH-CAM supercell at one k-point, with the atoms relaxed from where r²SCAN left them after a search in PBEsol, and corrected for its size, with r²SCAN's changes of energy in a larger supercell of 190 atoms", "program": "Our DFT code, after the semilocal runs in VASP 6.6.1, with our own scripts for the search, the relaxations and the size correction", "known_error": "As it's run here, against 9 measured levels of interstitials (all in Si or Ge), this method was 0.23 eV off on average, or 20% of the gap (54% at worst), and mostly too high, where guessing mid-gap is 26% off. Any that it didn't find in the gap (2) count as at its edge. That missed our pass mark, since it lacked over a fifth of the levels. It gave no value for 1 more. The tests of the method as it's run here weren't blind: the calculation, and our rules for which values count, were refined after results on those cases had been seen, though nothing was fitted to them."}, "values": {"host_band_gap_eV": 6.54, "stable_charges": [2, 1, 0], "further_charges_may_be_stable": true, "transition_levels": [{"charges": "+2/+1", "above_valence_band_eV": 5.97, "below_conduction_band_eV": 0.57}, {"charges": "+1/0", "above_valence_band_eV": null, "below_conduction_band_eV": null}], "capture_of_a_carrier": {"charge_before": 1, "captures": "hole", "zero_phonon_line_eV": 5.97, "relaxation_energy_eV": 0.92, "mean_phonon_energy_meV": 95, "huang_rhys_factor": 9.7, "classical_barrier_to_nonradiative_capture_eV": 6.95, "emission_peak_if_radiative_eV": 5.05, "emission_width_at_300_K_eV": 0.71}}}}, "agreement": "The functionals r²SCAN and DD-RSH-CAM agree that this defect can turn positive (a donor level), and that it is stable at a charge of +2, +1 and 0. A level counts here however deep it is, and needn't dope the crystal. Further charges may be stable in each. The defect has no settled list of charges in HSE06. The one level that can be compared is (+2/+1): r²SCAN and DD-RSH-CAM put it 92% and 91% of the way up their gaps, and differ by 1% of the gap. Levels that aren't settled in r²SCAN, HSE06 and DD-RSH-CAM are left out of this comparison, and may differ more. These results aren't independent: the hybrids start from r²SCAN's structures and spins, or from each other's, and try no other charge, and r²SCAN takes HSE06's band edges.", "formation_energy_from_the_elements_in_mid_gap": {"about": "The guest comes from its element at 0 K, and any atom that it replaces returns to its own, so no compound limits their chemical potentials. The Fermi level is in the middle of HSE06's gap, and each method has its own lowest charge there. The elements have r²SCAN's structures and magnetic orders in each method, but for weak moments and moves worth under 0.05 eV, and any change that r²SCAN found in a larger supercell is added in each. Unless it's noted otherwise, the r²SCAN and rev-vdW-DF2 values are VASP's, shifted by our DFT code's difference from it on single points in r²SCAN. The HSE06 value comes from the same code and supercells as its levels, with no dispersion forces. The rev-vdW-DF2 value comes from single points in VASP on r²SCAN's structures and spins, at each charge within 0.5 eV of the lowest in r²SCAN. HSE06's and rev-vdW-DF2's formation energies haven't been checked against measurements.", "r²SCAN": {"program": "VASP, shifted towards our DFT code", "charge": 2, "energy_eV": -3.85}, "HSE06": {"program": "our DFT code", "charge": 2, "energy_eV": -3.77, "by_charge_with_fermi_level_at_valence_band_top_eV": {"+2": -9.2}}, "rev-vdW-DF2": {"program": "VASP, shifted towards our DFT code", "charge": 2, "energy_eV": -3.63}, "agreement": {"on_the_sign": "they agree", "spread_eV": 0.22, "spread_as_percent_of_the_mean_size": 6}}, "explaining_quantities": {"about": "These are for the first supercell, and the charges that came out stable, except those whose energy is only an estimate. Each functional relaxes from the last one's structure, and stops once it's predicted to gain under 8 meV more (16 in r²SCAN, after its first step), so distances may be a few hundredths of an Å off its own minimum, or still the last one's. One k-point can split bonds that should be equal, by as much as 6% for a soft centre in a narrow gap, and so a splitting of that size doesn't show a real distortion. A guest's move off its site may be false too. Orbitals are Kohn–Sham ones at the supercell's one k-point, which misses the band edges, and count from that functional's own valence-band top with no correction for the cell's charge, so they aren't transition levels. The nearest atoms needn't all be bonded.", "host_band_edges_on_r²SCAN's_structure_with_the_mean_potentials_aligned": {"r²SCAN": {"valence_band_top_eV": 0.0, "conduction_band_bottom_eV": 4.33}, "HSE06": {"valence_band_top_eV": -0.72, "conduction_band_bottom_eV": 4.71}}, "host_static_permittivity_in_r²SCAN_principal_values": [34.2, 39.5, 39.5], "r²SCAN": {"moments_and_shares": "within VASP's atomic spheres", "by_charge": {"+2": {"nearest_atoms_Å": {"O": [2.01, 2.02, 2.04, 2.17, 2.17, 2.19]}, "largest_move_of_a_host_atom_Å": 3.04, "the_cell's_moment_μB": 0, "highest_filled_orbital": {"eV": -0.05, "percent_on_the_guest": 0}, "lowest_empty_orbital": {"eV": 4.4, "percent_on_the_guest": 0}}, "+1": {"nearest_atoms_Å": {"O": [2.02, 2.03, 2.04, 2.15, 2.15, 2.18]}, "largest_move_of_a_host_atom_Å": 3.05, "percent_of_the_trapped_carrier_on_the_guest": 0}}}, "HSE06": {"moments_and_shares": "Hirshfeld's and Voronoi's, in our DFT code", "by_charge": {"+2": {"is_settled": false, "nearest_atoms_Å": {"O": [2.02, 2.03, 2.05, 2.17, 2.17, 2.2]}, "largest_move_of_a_host_atom_Å": 3.05, "the_cell's_moment_μB": 0, "highest_filled_orbital": {"eV": -0.07, "percent_on_the_guest": 0}, "lowest_empty_orbital": {"eV": 5.54, "percent_on_the_guest": 0}}}}, "DD-RSH-CAM": {"moments_and_shares": "Hirshfeld's and Voronoi's, in our DFT code", "by_charge": {"+2": {"nearest_atoms_Å": {"O": [2.03, 2.03, 2.05, 2.16, 2.16, 2.18]}, "largest_move_of_a_host_atom_Å": 3.05, "the_cell's_moment_μB": 0, "highest_filled_orbital": {"eV": -0.06, "percent_on_the_guest": 0}, "lowest_empty_orbital": {"eV": 6.67, "percent_on_the_guest": 0}}, "+1": {"nearest_atoms_Å": {"O": [2.04, 2.04, 2.05, 2.14, 2.15, 2.16]}, "largest_move_of_a_host_atom_Å": 3.04, "the_cell's_moment_μB": 1, "moment_on_the_guest_μB": 0.0, "highest_filled_orbital": {"eV": 5.13, "percent_on_the_guest": 0}, "lowest_empty_orbital": {"eV": 6.69, "percent_on_the_guest": 0}}}}}, "structure": {"host": {"relaxed_in": "r²SCAN", "relaxed_by": "our DFT code", "cell": {"a": 5.137, "c": 13.801}, "sites": [["Li", "6a", 0, 0, 0], ["Ta", "6a", 0, 0, 0.2171], ["O", "18b", 0.0471, 0.3436, 0.286]], "starting_structure": "a measured one from the Crystallography Open Database"}, "defect_in_r²SCAN": {"supercell_vectors_Å": [[5.137, -8.898, 0.0], [-5.137, -8.898, 0.0], [-5.137, -2.966, -9.201]], "the_16_nearest_atoms_from_the_guest_by_charge_Å": {"+2": [["O", 0.9, -1.66, -0.7], ["O", -1.89, 0.01, -0.7], ["O", 0.94, 1.67, -0.7], ["O", 1.53, 0.17, 1.54], ["O", -0.62, -1.41, 1.53], ["O", -0.88, 1.31, 1.52], ["Ta", 0.0, 0.01, 2.96], ["Li", 0.03, 2.95, 0.65], ["Ta", 2.61, 1.49, 0.61], ["Ta", -2.63, 1.49, 0.61], ["Ta", 0.0, -3.03, 0.64], ["O", -1.6, 2.73, -0.71], ["O", 3.18, 0.06, -0.72], ["O", -1.55, -2.82, -0.7], ["Ta", 2.56, -1.51, -1.68], ["O", 1.62, -0.23, -3.01]], "+1": [["O", -1.89, 0.01, -0.73], ["O", 0.88, -1.67, -0.74], ["O", 0.93, 1.66, -0.74], ["O", -0.8, 1.3, 1.51], ["O", 1.54, 0.14, 1.51], ["O", -0.63, -1.43, 1.52], ["Ta", -0.04, 0.03, 2.93], ["Li", 0.0, 2.95, 0.62], ["Ta", 2.59, 1.49, 0.59], ["Ta", -2.64, 1.51, 0.56], ["Ta", -0.01, -3.04, 0.62], ["O", -1.59, 2.74, -0.75], ["O", 3.17, 0.04, -0.75], ["O", -1.57, -2.83, -0.72], ["Ta", 2.55, -1.51, -1.7], ["O", 1.61, -0.23, -3.03]]}}}, "notes": {"on all the methods": ["Charges from +2 to 0 were calculated, in a supercell of 80 atoms whose images lie 10.3 Å apart. There, at one mean-value k-point, away from Γ, VASP relaxed 23 defect structures with PBEsol, and then, with r²SCAN, the best at each charge that the defect held. A relaxation stops, often at its first step in the second functional, once it is predicted to gain under 4 meV more in the first or 8 meV in the second (16 after its first step), and that gain is counted. One that runs out of steps may have up to 50 meV left. The size correction (after Kumagai and Oba) uses a static permittivity of 34 to 39 by axis. Of the structures in PBEsol, 12 began from random places, at a charge of +2. Where PBEsol left other forms near the best there, the lowest few were relaxed in r²SCAN too. That stage, with its finds carried to nearby charges, lowered the first supercell's own state by 0.64 eV at +2.", "Only its likeliest places and some random ones were calculated, so a lower one may have been missed.", "A guest that takes a host atom's site, and leaves that atom between the others, can count as this defect too, but the search often misses such forms. The values aren't compared with those of the two as separate defects, which may cost less.", "Only the nearest neighbours are listed, so longer bonds may be left out.", "Every value leaves out spin–orbit coupling, which in r²SCAN narrows the host's gap by 0.12 eV (3%).", "The host was relaxed with its symmetry kept. On a coarser k-mesh that both codes took, VASP's gap with the supercell's PAW files differs from our DFT code's in HSE06 by −0.098 eV (−1.8%), and in DD-RSH-CAM by −0.198 eV (−3.0%). The conduction-band bottom is set by our DFT code's gap, so depths below it from VASP's cells would change by as much against VASP's own.", "DD-RSH-CAM's share of exact exchange comes from the electronic permittivity in r²SCAN, and wasn't made self-consistent. Fitted to the screening in the random-phase approximation on r²SCAN's bands, its inverse range is 1.42 Å⁻¹.", "The search can still miss a lower structure. In 91 settled defects of a random sample, twelve further random starting structures at each charge that they held lowered the least energy at some Fermi level by over 0.1 eV in 11, in r²SCAN's first supercell. The median of those falls was 0.4 eV (17% of the gap), and the largest 1.9 eV. Counting unstable charges too, 27 of 424 states fell by over 0.1 eV. This record's values include no such further random structures.", "To scale any error here, 0.1 eV is 1.8% of this crystal's gap in HSE06. The tests and other runs of ours that the methods' notes cite mostly used earlier builds of the programs."], "on r²SCAN": ["Aligned by the mean electrostatic potential, HSE06's valence-band top lies 0.72 eV below r²SCAN's, and its conduction-band bottom 0.38 eV above r²SCAN's, whose gap is 4.33 eV with the supercell's settings. Unless it is said below, a deep level stays put while those edges move, so its depth changes by that edge's shift.", "With r²SCAN, VASP also relaxed the states that are stable or nearly so in a larger supercell, of 190 atoms whose images lie 13.7 Å apart, and corrected them likewise. That changed their energies by +0.04 eV at +2 and −0.09 eV at +1 with the electron trapped. The results include those changes, while the structures are the first cell's. Any other charge takes the change of the nearest one that was repeated without a trapped carrier. Counting from the valence-band top, the first cell alone gave (+2/+1) at 5.14 eV; (+1/0) not settled. A still larger cell might move (+2/+1) by up to as much again, either way.", "At the level (+2/+1) the electron is localised on a single Ta (one with 6 O neighbours), though it is at the point of spreading. Its energy is taken from the orbital that it fills, in the distorted cell with that orbital empty, since r²SCAN would spread it out, and moves with the conduction-band bottom from r²SCAN to HSE06. The level (+1/0) isn't given: a further electron may well be held like the one before it, but this method can't show how deeply. It isn't known whether the defect can turn negative.", "At a charge of +2, it has 6 O at 2.01 to 2.19 Å, and one Li atom has moved 3.0 Å away from it. At a charge of +1 the defect has the localised electron. 58% of its orbital is on one Ta, with 21% in all on three more Ta nearby. The first Ta's 6 bonds to O, of 1.89 to 2.11 Å, lengthen by between 0.00 and 0.11 Å.", "From its element at 0 K, whatever else that would form, it costs 1.58 eV less.", "At a charge of +1 the defect can capture a hole from the valence-band top, which frees 5.00 eV. Its luminescence isn't settled, since its relaxation energy depends too much on the supercell. The atoms then move, by 1.5 amu^½ Å in mass-weighted distance. Any error in HSE06's gap passes into these energies.", "These numbers aren't settled, and are only for information. With the Fermi level at the valence-band top, the formation energy came out at 2.72 eV or less at a charge of 0. A bound isn't a run's energy, but that of the next charge with a weakly bound carrier added.", "O₂ is taken as no richer than at 1000 K and 1 bar, and all else is at 0 K. With the Fermi level less than 3.85 eV above the valence-band top its energy is below zero, so it would form until it had pushed the Fermi level back.", "In such a compound of Ta, HSE06's gap may be too wide as well as too narrow, and the levels' depths err with it. The edges' error also passes into the formation energies of charged states, and of those with a shallow or localised carrier.", "The chemical potentials rest on energies at 0 K in r²SCAN, by our DFT code, of the elements, the host and any competing phases, each relaxed within its symmetry and searched for lower magnetic states in small cells. Those phases were picked from lists of known and predicted crystals by earlier calculations and learned potentials' estimates, so one may have been missed. Unmeasured cells that seem to be only the host with a little of the guest weren't counted.", "The potentials depend on a compound of which our lists have no measured structure. If it isn't really so stable, the defect would usually cost less.", "At a charge of +2 and +1 it has in effect taken one Li's site in the first supercell, so the atom without a site is the host's."], "on HSE06": ["Our DFT code then relaxed the perfect cell and two of the defect's structures in HSE06, on the same lattice. The perfect cell's atoms moved by up to 0.02 Å, which gained 0.08 eV, and the defect's structures were given the same moves beforehand. The valence-band top and the gap of 5.43 eV are HSE06's by our DFT code for the crystal's own cell, whose atoms were relaxed likewise, but on a k-mesh and with its symmetry kept. That narrowed the gap by 0.01 eV.", "At each structure's end our DFT code searched for a lower electronic state, with the net spin free. The atoms were held in that search, so it can miss a state that is lower only once they have moved. For the states that count it found none more than 0.03 eV lower.", "With r²SCAN, VASP also relaxed the states that are stable or nearly so in a larger supercell, of 190 atoms whose images lie 13.7 Å apart, and corrected them likewise. That changed their energies by +0.04 eV at +2 and −0.09 eV at +1. HSE06 wasn't run in that cell, and its energies at those charges are given the same changes. A still larger cell might move a level by up to as much again, either way. Any other charge takes the change of the nearest one that was repeated without a trapped carrier. Where its own electron is spread and not trapped, that state takes the change of the one without it.", "As the Fermi level rises through the gap, the defect's charge seems to go from +2 to +1, then 0. (+2/+1) isn't settled: at a charge of +1, the study in r²SCAN, with self-interaction taken out, traps its electron, and the hybrid binds it less than that study does, and by under 0.6 eV if at all, starting from a structure from that study. (+1/0) isn't settled: at a charge of +1, the study in r²SCAN, with self-interaction taken out, traps its electron, and the hybrid binds it less than that study does, and by under 0.6 eV if at all, starting from a structure from that study. It isn't known whether the defect can turn negative.", "Counting from the valence-band top, the study from r²SCAN's energies, in HSE06's gap of 5.44 eV on r²SCAN's structure, has (+2/+1) at 5.00 eV; (+1/0) not settled. That study's energy at a charge of +1 isn't plain r²SCAN's, whose self-interaction tends to spread a carrier. The trapped electron's energy is taken from its orbital, as calculated in the same structure without that carrier.", "At a charge of +2, it has 6 O at 2.02 to 2.20 Å, and one Li atom has moved 3.1 Å away from it.", "The defect's own relaxation in HSE06 gained 0.01 eV at +2. With self-interaction taken out, the study in r²SCAN traps an electron 0.43 eV from the conduction-band bottom, at a charge of +1. Methods can differ by half an eV or more on such a carrier, even on one structure.", "These further numbers aren't settled. A state at a charge of +1 isn't counted, since a carrier is bound less than in r²SCAN with its self-interaction taken out. If it is counted, then by HSE06's own states, at +2 and +1, (+2/+1) lies 0.27 eV below the conduction-band bottom. The energy of so spread an electron depends on the cell. At its one k-point, the perfect crystal's lowest empty level lies 0.20 eV above the conduction-band bottom, and the electron gains up to 0.16 eV by exchange with itself.", "In such a compound of Ta, HSE06's gap may be too wide as well as too narrow, and the levels' depths err with it.", "At a charge of +2 it has in effect taken one Li's site in the first supercell, so the atom without a site is the host's."], "on DD-RSH-CAM": ["Our DFT code then relaxed the perfect cell and two of the defect's structures in DD-RSH-CAM, on the same lattice. The perfect cell's atoms moved by up to 0.04 Å, which gained 0.30 eV, and the defect's structures were given the same moves beforehand. The valence-band top and the gap of 6.54 eV are DD-RSH-CAM's by our DFT code for the crystal's own cell, whose atoms were relaxed likewise, but on a k-mesh and with its symmetry kept. That narrowed the gap by 0.01 eV. DD-RSH-CAM's share of exact exchange falls from 100% at short range to 22% at long range, which is the inverse of the crystal's electronic permittivity, and is half way between at 0.3 Å. Where a band edge is made of d levels whose shell isn't full, DD-RSH-CAM's gap can be far too wide: by 1 to 3 eV in the monoxides from MnO to NiO (Liu et al., 2020, J. Phys.: Condens. Matter 32, 015502). In our tests it is 0.7 eV too wide in TiO₂, whose shell is empty, and in LiCoO₂, whose cobalt has no moment, it is 6.5 eV where HSE06 gives 4.2.", "At each structure's end our DFT code searched for a lower electronic state, with the net spin free. The atoms were held in that search, so it can miss a state that is lower only once they have moved. For the states that count it found none more than 0.03 eV lower.", "With r²SCAN, VASP also relaxed the states that are stable or nearly so in a larger supercell, of 190 atoms whose images lie 13.7 Å apart, and corrected them likewise. That changed their energies by +0.04 eV at +2 and −0.09 eV at +1. DD-RSH-CAM wasn't run in that cell, and its energies at those charges are given the same changes. A still larger cell might move a level by up to as much again, either way. Any other charge takes the change of the nearest one that was repeated without a trapped carrier. Where its own electron is spread and not trapped, that state takes the change of the one without it.", "As the Fermi level rises through the gap, the defect's charge goes from +2 to +1, then 0. (+2/+1) lies 5.97 eV above the valence-band top and 0.57 eV below the conduction-band bottom. (+1/0) isn't settled: at a charge of 0, a further electron may well be held like the one before it, but this method can't show by how much. It isn't known whether the defect can turn negative.", "Counting from the valence-band top, the study from r²SCAN's energies, in HSE06's gap of 5.4 eV, has (+2/+1) at 5.00 eV; (+1/0) not settled. That puts (+2/+1) 0.43 eV below HSE06's conduction-band bottom. That study's energy at a charge of +1 isn't plain r²SCAN's, whose self-interaction tends to spread a carrier. The trapped electron's energy is taken from its orbital, as calculated in the same structure without that carrier.", "At a charge of +2, it has 6 O at 2.03 to 2.18 Å, and one Li atom has moved 3.1 Å away from it. At a charge of +1, with one unpaired electron and 61% of the atoms' spin on one Ta, it has 6 O at 2.04 to 2.16 Å, and one Li atom has moved 3.0 Å away from it.", "The defect's own relaxation in DD-RSH-CAM gained 0.03 eV at +2 and 0.06 eV at +1. With self-interaction taken out, the study in r²SCAN traps an electron 0.43 eV from the conduction-band bottom, at a charge of +1. Methods can differ by half an eV or more on such a carrier, even on one structure.", "At a charge of +1 the defect can capture a hole from the valence-band top, which frees 5.97 eV. The atoms then move, by 1.5 amu^½ Å in mass-weighted distance, and give 0.92 eV to phonons, so the emission peaks at 5.05 eV. Of that relaxation, 0.37 eV is the correction for the cell's size, mostly for the ions' polarisation beyond it. The motion and its forces are only those within the cell. By the forces that set off that motion, the phonons' mean energy is 95 meV, and so the Huang–Rhys factor is 9.7. That makes the band 0.69 eV wide at half its height in the cold, and 0.71 eV at 300 K. The two states' parabolas cross 7.0 eV up, which is the classical barrier to capture without light. Any error in DD-RSH-CAM's gap passes into these energies. Stiff modes rule the phonons' mean energy, so the Huang–Rhys factor is a lower bound. This hybrid's light, as it's calculated here, wasn't checked against measurement.", "At a charge of +2 and +1 it has in effect taken one Li's site in the first supercell, so the atom without a site is the host's."]}, "run_times": ["HSE06 single point, with a search for lower states, in our DFT code (80 atoms): 482 s on 8 vCPUs (AMD EPYC).", "HSE06 relaxation, with a search for lower states, in our DFT code, 3 runs (80 to 81 atoms): 239 to 5,107 s each on 8 vCPUs (AMD EPYC, Intel Xeon).", "HSE06 band edges of the host in our DFT code (10 atoms): 16 s on 16 vCPUs (AMD EPYC).", "HSE06 relaxation of the host's own cell in our DFT code (10 atoms): 72 s on 8 vCPUs (Intel Xeon).", "HSE06 band edges of the host in our DFT code (10 atoms): 183 s on 8 vCPUs (Intel Xeon).", "DD-RSH-CAM single point, with a search for lower states, in our DFT code, 2 runs (80 to 81 atoms): 311 to 613 s each on 8 vCPUs (AMD EPYC).", "DD-RSH-CAM relaxation, with a search for lower states, in our DFT code, 3 runs (80 to 81 atoms): 610 to 4,065 s each on 8 vCPUs (AMD EPYC, Intel Xeon).", "DD-RSH-CAM band edges of the host in our DFT code (10 atoms): 32 s on 16 vCPUs (AMD EPYC).", "DD-RSH-CAM relaxation of the host's own cell in our DFT code (10 atoms): 115 s on 8 vCPUs (AMD EPYC).", "DD-RSH-CAM band edges of the host in our DFT code (10 atoms): 120 s on 8 vCPUs (AMD EPYC).", "HSE06 single point of a reference in our DFT code (2 atoms): 24 s on 8 vCPUs (AMD EPYC).", "r²SCAN single point, with a search for lower states, in our DFT code, 3 runs (80 to 81 atoms): 47 to 76 s each on 8 vCPUs (AMD EPYC, Intel Xeon).", "r²SCAN single point of a reference in our DFT code (2 atoms): 4 s on 8 vCPUs (AMD EPYC)."]}